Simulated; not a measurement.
{"formula": "BaAgScS3", "space_group": "Pnma", "property": "point defect", "of": {"defect": "F on S's site", "site": ["S", "4c", 0.4097, 0.25, 0.0684]}, "method": {"name": "HSE06 supercell at one k-point, with the atoms held where r²SCAN left them after a search in PBEsol, and corrected for its size", "program": "VASP 6.6.1, with our DFT code for the band gap and the permittivities, and pydefect 0.10.1 for the correction"}, "notes": ["Charges from +1 to −1 were calculated, in a supercell of 72 atoms whose images lie 10.1 Å apart. There, at one mean-value k-point, away from Γ, VASP relaxed twelve defect structures with PBEsol, and then, with r²SCAN, the best at each charge that the defect held. A relaxation stops, often at its first step in the second functional, once it is predicted to gain under 4 meV more in the first or 8 meV in the second, and that gain is counted. One that runs out of steps may have up to 50 meV left. The size correction (after Kumagai and Oba) uses a static permittivity of 13 to 20 by axis. Of three sites it is on the one that is lowest at a charge of +1, by 0.35 and 0.43 eV in PBEsol. Its other charges were started only there, and on another site its levels may differ.", "Only the nearest neighbours are listed, so longer bonds may be left out.", "A shallow level's depth isn't the hybrid's own, since the model takes its mass and permittivity from the study in r²SCAN.", "The remaining notes are on the crystal's structure and ground state.", "r²SCAN puts Cu's and Ag's filled d levels too high, so such a compound's gap is typically 0.6 to 1.1 eV too narrow, and can close."], "caution": "Some of these results are doubtful; see the notes after them.", "values": {"host_band_gap_eV": 1.88, "stable_charges": [1, 0], "transition_levels": [{"charges": "+1/0", "above_valence_band_eV": 1.84, "below_conduction_band_eV": 0.04, "kind": "shallow donor"}]}, "structure": {"cell": {"a": 13.721, "b": 4.006, "c": 10.132}, "sites": [["Ag", "4c", 0.0047, 0.25, 0.0959], ["Ba", "4c", 0.2651, 0.25, 0.5464], ["Sc", "4c", 0.4837, 0.25, 0.838], ["S", "4c", 0.1073, 0.25, 0.8612], ["S", "4c", 0.136, 0.25, 0.2666], ["S", "4c", 0.4097, 0.25, 0.0684]], "relaxed_in": "r²SCAN", "starting_structure": "a calculated one from the Open Quantum Materials Database"}, "ground_state": {"method": "r²SCAN", "program": "our DFT code", "energy_above_hull_meV_per_atom": 22, "magnetic_order": "none"}, "notes_on_the_results": {"notes": ["VASP then ran HSE06 on three of the defect's structures and on the perfect cell, with the atoms held. Those are the states that were stable in r²SCAN or might become so, and the hybrid hasn't tested any other charge. The valence-band top is the perfect cell's highest level, moved by r²SCAN's step from its k-point to the true top, and the gap of 1.9 eV is HSE06's by our DFT code.", "As the Fermi level rises through the gap, the defect's charge goes from +1 to 0. (+1/0) is shallow: no deeper state of its electron was found, and a hydrogen-like model with a calculated band mass of 0.8 free-electron masses binds it by roughly 0.037 eV. No negative state was found to be stable in the gap.", "Counting from the valence-band top, the study from r²SCAN's energies, in the same gap, has (+1/0) shallow, about 0.037 eV from the conduction-band bottom by a hydrogen-like model.", "At a charge of +1, it has 1 Sc at 2.09 Å and 2 Ba at 2.82 Å, where S had 3 Sc at 2.55 to 2.66 Å and 2 Ba at 3.13 Å (of which 2 Sc are now 3.31 to 3.34 Å away), and lies 0.6 Å off the site.", "At a charge of 0, HSE06 leaves a force of 0.8 eV/Å, net of any in the perfect cell, on an atom of a localised state that misses being stable by 0.27 eV, so that state might gain up to some tenths of an eV by relaxing.", "At a charge of −1 the extra electrons spread widely from each of the search's usual starting structures that settled in PBEsol, whose conduction band lies too low. So four distorted starting structures were relaxed again at a k-point where that band lies 0.44 eV higher. None gave a settled structure with those electrons localised in the gap. A DX centre isn't ruled out.", "These further numbers aren't settled. Another state at a charge of 0 isn't counted, since some of the charge is in a band. If it is counted, then by HSE06's own states, at +1 and 0, (+1/0) lies 0.04 eV inside the conduction band. The energy of so spread an electron depends on the cell. At its one k-point, the perfect crystal's lowest empty level lies 0.24 eV above the conduction-band bottom, and the electron gains up to 0.08 eV by exchange with itself."], "on_the_method": {"known_error": "Twenty donors' levels were 0.13 eV from measured ones on average, but the eight deeper than 0.1 eV were 0.3 off and the worst 1.2."}}, "run_times": {"this_property": ["Our DFT code, r²SCAN single point (24 atoms, 20 k-points): 15 s on 4 vCPUs (Intel Xeon).", "Our DFT code, HSE06 single point (24 atoms, 32 k-points): 2.3 min on 32 vCPUs (Intel Xeon).", "Our DFT code, r²SCAN single point with band energies (24 atoms, 63 k-points, bands at 4 k-points): 12 s on 16 vCPUs (Intel Xeon).", "Our DFT code, r²SCAN DFPT Γ-point phonons, permittivity and Born charges with their ground state (24 atoms, 48 k-points, further k-points of its own for the field's response): 4.8 min on 16 vCPUs (Intel Xeon).", "pydefect, finite-size charge corrections, 16 runs: 1 to 3 s each on 4 vCPUs (AMD EPYC), summing to 33 s.", "Its runs, timed or not, include those on the perfect crystal, and the semilocal search for the defect's structures."]}}